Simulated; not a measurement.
{"formula": "Ca6ThTe8", "space_group": "Fm-3m", "property": "spin–orbit splittings at the band edges", "method": {"name": "r²SCAN with spin–orbit coupling", "program": "dft", "known_error": "In our tests on 11 semiconductors with no atom heavier than tellurium, r²SCAN's split-off energies were typically 5% under the measured ones (in Carrier and Wei, arXiv:cond-mat/0403409), while its gaps are usually too narrow, and its spin splittings have had only one test against measurement (Sakano et al., arXiv:1205.3005)."}, "notes": ["The bands, and so the gap, were made self-consistent with spin–orbit coupling, with no atom moved.", "The crystal has an inversion, which with time reversal keeps every level twofold, so no band's spins are split.", "The remaining notes are on the crystal's structure and ground state.", "The gap in r²SCAN+rVV10 is typically 20 to 30% too narrow, by our tests.", "With spin–orbit coupling a gap in r²SCAN+rVV10 is usually too narrow, so it needn't be nearer the real one than the gap without."], "caution": "Some of these results are doubtful; see the notes after them.", "structure": {"cell": {"a": 12.689}, "sites": [["Ca", "24d", 0, 0.25, 0.25], ["Th", "4a", 0, 0, 0], ["Te", "8c", 0.25, 0.25, 0.25], ["Te", "24e", 0.2481, 0, 0]], "relaxed_in": "r²SCAN+rVV10", "starting_structure": "a calculated one from the Alexandria database"}, "values": {"r²SCAN_gap_without_the_coupling_eV": 1.83, "r²SCAN_gap_with_the_coupling_eV": 1.54, "valence_top_at": "Γ", "conduction_bottom_at": "Γ", "valence_spin_splitting_meV": 0, "valence_spin_splitting_coefficient_α_eV_Å": 0, "conduction_split_off_energy_eV": 0.081, "conduction_spin_splitting_meV": 0, "conduction_spin_splitting_coefficient_α_eV_Å": 0}, "ground_state": {"method": "r²SCAN+rVV10", "program": "dft", "energy_above_hull_meV_per_atom": 21, "magnetic_order": "none"}, "notes_on_the_results": {"notes": ["Without the coupling, the valence edge at Γ is a threefold level. With it, the second pair of levels there lies under 1 meV lower than the first, and the third 790 meV lower. The closest fit to one threefold level has a split-off energy of 790 meV. That doesn't count as a value, since without the coupling another level lies 730 meV lower, and the coupling here may be strong enough to mingle the two.", "Without the coupling, the conduction edge at Γ is a threefold level. With it, the edge there is fourfold, counting spins, and a twofold level lies 81 meV higher, which is the split-off energy."]}, "run_times": {"this_property": ["r²SCAN single point, 2 runs (15 atoms): 18 s (3×3×3 k-mesh) and 19 s (5×5×5 k-mesh) on 4 vCPUs (Intel Xeon).", "r²SCAN single point with band energies, 2 runs (15 atoms, 3×3×3 k-mesh): 19 s (bands at 2 k-points) and 40 s (bands at 22 k-points) on 4 vCPUs (Intel Xeon).", "r²SCAN+SOC single point with band energies (15 atoms, 3×3×3 k-mesh, with a search for the band edges over many further k-points): 27 s on 16 vCPUs (Intel Xeon).", "Together these used 14 vCPU-minutes."]}}